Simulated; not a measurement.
{"formula": "Mn2FeIr", "space_group": "I-4m2", "property": "magnetocrystalline anisotropy and orbital moments", "method": {"name": "r²SCAN with spin–orbit coupling, in the projected form, by second variation, summed by tetrahedra", "program": "dft", "known_error": "On 20 ferromagnetic metals in our tests, given their measured structures and orders, it had the measured easy direction for 16 and the anisotropy constant within a factor of two for 10, but another order can reverse its sign. r²SCAN has no unique form for spins that can tilt. On 60 random magnets with small cells, in the DFT code but with smearing, older PAW data and coarser k-meshes, the spin–orbit part in its multicollinear form, which we trust less, differed from the projected form's by a median of 21%, and had the other sign for 6. In the projected form, second variation came within 10% of self-consistent runs for 56 of the 58 of those that had both."}, "notes": ["The anisotropy field is 2K/M, the magnetic hardness is √(K/μ₀M²), and the bound on the energy product is for a coercivity as large as that field.", "With so heavy an element, second variation can be a third off a self-consistent result.", "The anisotropy is for 0 K, and includes the dipolar energy. We haven't tested the orbital moments against measurements.", "The remaining notes are on the crystal's structure and ground state.", "r²SCAN can give a metal moments that are too large, or that the real one lacks, and can choose the wrong order.", "r²SCAN's large moments on Mn made several metals' volumes over 5% too large in our tests."], "structure": {"cell": {"a": 3.821, "c": 7.379}, "sites": [["Mn", "2a", 0, 0, 0], ["Mn", "2c", 0, 0.5, 0.25], ["Fe", "2b", 0, 0, 0.5], ["Ir", "2d", 0, 0.5, 0.75]], "relaxed_in": "r²SCAN", "starting_structure": "a calculated one from the Alexandria database"}, "values": {"anisotropy_constant_MJ_per_m3": 4.98, "anisotropy_energy_meV_per_magnetic_atom": 0.56, "easy_axis": "c", "direction_is_clear_of_the_k_point_error": true, "anisotropy_field_T": 18, "magnetic_hardness_parameter": 3.59, "bound_on_the_energy_product_kJ_per_m3": 97, "spin_magnetisation_T": 0.7, "orbital_moments_μB": {"spins along c": {"Mn1": 0.033, "Mn2": 0.054, "Fe": 0.089, "Ir": 0.024}, "spins along a": {"Mn1": 0.038, "Mn2": 0.024, "Fe": 0.103, "Ir": 0.056}}}, "ground_state": {"method": "r²SCAN", "program": "dft", "energy_above_hull_meV_per_atom": null, "magnetic_order": "ferrimagnetic"}, "notes_on_the_results": {"notes": ["In the calculated order, spins are opposed in all of the Mn1–Mn2 pairs at 2.66 Å and in all of the Fe–Mn1 pairs at 2.70 Å. An element's sites are numbered as they come in the structure. The real crystal's pattern can be another.", "Spin–orbit coupling is added to the collinear state by second variation. In r²SCAN the spin moments within atomic spheres are Mn1 −3.63, Mn2 3.61, Fe 3.06, Ir 0.28 μB. The magnetic atoms are taken to be those of Mn1, Mn2 and Fe.", "The easy axis is c. Spins at right angles to it, along a, cost 0.56 meV per magnetic atom more, so K = 4.98 MJ/m³, to within about 0.21 from the k-points and how they are summed.", "In meV per magnetic atom, the energy along a less that along c is made of +0.55 from spin–orbit coupling in second variation with smearing, −0.01 from removing the smearing and +0.02 from the dipolar fields between the atoms (without a sample's shape). Half the change in each element's spin–orbit energy is Mn +0.19, Fe −0.18, Ir +0.47. That splits what two elements cause together equally between them, and would add up to the first part if second order were exact.", "Orbital moments are means over a site's atoms, projected on orthogonalised (Löwdin) atomic orbitals, in second variation, and positive where parallel to the atom's spin.", "The dipolar part is summed over the spin density of the run without spin–orbit coupling. It leaves out each atom's field on itself, taking an atom to be all the points that lie nearest to it.", "In its projected form, r²SCAN sees the spin density only along the direction that is being tested, so a tilt of the spins away from that direction has no exchange field.", "The finest k-mesh has 23,328 points. The directions' energies are summed on it by tetrahedra, which have no smearing but converge more slowly with the k-mesh. The density, the spin and orbital moments and the elements' shares have a Gaussian smearing of 0.1 eV. The PAW data and the cutoff, of 627 eV, are the defaults of the DFT code.", "The remaining notes are on the crystal's structure and ground state.", "The energy above the hull isn't given."]}, "run_times": {"this_property": ["r²SCAN single point (4 atoms, 864 k-points, spin-polarised): 52 s on 4 vCPUs (Intel Xeon).", "NumPy and SciPy, dipolar sum over the spin density: 4 s on 4 vCPUs (Intel Xeon).", "r²SCAN single point with force-theorem magnetic anisotropy, continued from the converged state, 2 runs (4 atoms, 864 k-points, spin-polarised): 7.7 min (6,912-point k-mesh for the non-self-consistent bands) and 12 min (23,328-point k-mesh for the non-self-consistent bands) on 4 vCPUs (Intel Xeon).", "Together these used 82 vCPU-minutes."]}}